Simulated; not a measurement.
{"material": "amorphous SiO₂/largely crystalline HfO₂ with an oxide layer of Nb", "family": "dipole layers between amorphous silica and largely crystalline hafnia", "design": {"dopant": "Nb", "codopant": null, "share": 50}, "added_cations_1e14_per_cm2": {"Nb": 7.26}, "method": "Learned potentials made this structure. NEP89 quenched the two films, and PET-MAD relaxed them, and then, with every mass set to 25 u, melted the middle of the stack at 5000 K, held it at 3200 K for 4.5 ps, cooled it to 1400 K in 9 ps and then to 100 K, and relaxed it. r²SCAN at 500 eV (PAW, Γ point, dipole correction) then relaxed it for up to 12 steps, towards 0.12 eV/Å. Atoms tagged 0 stayed where the potentials put them, and those tagged 2 moved as one body. The undoped stacks' and crystalline oxides' values were calculated beforehand in the DFT code, with the same PAW files. A threshold shift is the vacuum step of a blank, which is the same stack with a layer of HfO₂, less this stack's.", "check_against_measurements": "This method missed its check: for six elements, differences between mean shifts were 0.32 V off, where 0.25 was allowed and predicting no change gives 0.44. That supports a large change's direction, and not its size. The other quantities are unchecked. No measured shift was compared for Nb.", "limits": "There is no silicon channel, gate metal or fixed charge, and the layer was put at the interface by hand. The potentials have no explicit long-range electrostatics. PET-MAD's energies favour large dipoles more than r²SCAN's do, so it probably exaggerates differences between layers. The slab's free faces can set its gap. The melt's height is fixed by an assumed volume for each oxide, which the added thickness mostly repeats.", "note": "This is one small glass. Its step scatters from glass to glass by 0.6 to 1.2 V, depending on the layer, so only the mean of many is a prediction. A state's shares are as the DFT code divides it among the atoms, and another division would give other shares.", "zero_of_the_shifts": "The blank only adds HfO₂ to HfO₂, which should shift nothing, yet its vacuum step lies 0.26 ± 0.05 V from that of the stack with no layer, for an unknown cause. So the zero of these shifts is unsure by about that much, and those from the blank were mostly more negative than the measured ones. This layer's mean shift is negative from the blank and positive from the stack with no layer, so the calculation doesn't show which way it moves a threshold.", "threshold_shift_of_all_cells_V": {"mean": -0.194, "standard_error": 0.054, "cells": 128, "mean_from_the_stack_with_no_layer": 0.071}, "r2SCAN": {"vacuum_step_hafnia_less_silica_eV": -1.433, "slab_gap_eV": 3.253, "highest_filled_state_shares": {"O": 0.96, "Si": 0.0, "Hf": 0.04, "Nb": 0.0}, "lowest_empty_state_shares": {"O": 0.31, "Si": 0.0, "Hf": 0.02, "Nb": 0.67}, "threshold_shift_V": -0.396, "largest_force_left_eV_per_angstrom": 0.104, "dopants": {"Nb": {"effective_coordination_number": 4.47, "oxygen_bond_angstrom": 1.904, "share_of_its_oxygens_on_Si": 0.28, "share_of_its_oxygens_on_Hf": 0.41}}, "Si_O_Si_bridges": 44, "oxygens_on_one_Si": 8, "O_O_bonds": 0}, "structure_from_the_learned_potentials": {"cell_angstrom": [10.5, 10.5, 30.0], "elements": "O O Si O O Si O O O O Si Si O Si O O Si Si Si O Si O O O Si Si O O O O Si Si O O O O Si O O O O O Si O Si Si O Si O O O O Si O O O O O O O O Si O Si Si Si O O Si O O O O O Hf O O O O O O Hf Hf Hf Hf O Hf Hf O O O O O O O Hf O Hf O O O O O O Hf O Hf Hf O O Hf O Hf O O O O O Hf Hf Hf O O Hf O O O Hf O O O Hf Hf O O Hf O O O O Hf Hf O O Nb O O Nb O Nb O O O Nb O O O O O Nb O O Nb O O O O Nb O O O Nb", "tags": "1001110011011110011100101001010001101000000101000011000101100111111101012112212121111221111122222121122112221122212211111111222211122122121122221111111111111111111111111111", "positions_angstrom": [[0.505, 2.941, 11.182], [4.109, 6.675, 7.578], [1.584, 4.051, 8.101], [8.798, 9.613, 12.516], [6.359, 4.512, 11.725], [2.616, 5.461, 10.582], [2.352, 7.379, 5.825], [8.678, 5.124, 7.718], [2.021, 1.268, 9.821], [8.824, 3.503, 9.834], [1.629, 8.667, 6.545], [9.795, 4.027, 11.036], [0.606, 9.273, 13.817], [2.12, 8.24, 9.679], [7.329, 1.072, 11.416], [1.655, 8.47, 8.171], [7.398, 9.168, 8.634], [1.875, 10.224, 13.515], [8.541, 10.499, 11.194], [7.289, 3.132, 13.883], [3.836, 0.393, 6.403], [2.869, 3.189, 7.633], [9.964, 7.218, 12.764], [0.127, 3.354, 7.937], [0.365, 6.719, 11.53], [7.943, 5.652, 6.354], [7.91, 9.407, 5.534], [0.815, 8.044, 10.659], [6.96, 10.434, 7.714], [2.95, 6.871, 9.855], [5.672, 6.67, 7.998], [6.789, 10.482, 6.093], [5.194, 10.15, 5.853], [3.127, 9.459, 10.011], [1.559, 0.765, 12.321], [5.534, 3.272, 6.759], [9.671, 8.657, 13.474], [0.074, 8.82, 6.057], [6.182, 8.06, 8.693], [6.534, 6.389, 6.666], [7.602, 4.289, 5.482], [2.514, 9.981, 6.151], [3.943, 3.288, 6.404], [4.732, 0.99, 10.384], [9.007, 8.393, 6.26], [5.714, 0.886, 11.668], [3.984, 0.674, 8.008], [2.973, 6.073, 6.572], [8.116, 2.613, 7.385], [3.692, 1.853, 5.649], [1.751, 5.898, 11.9], [1.8, 4.461, 9.642], [9.042, 3.619, 8.232], [3.614, 4.779, 5.749], [7.008, 1.477, 5.449], [10.054, 5.605, 10.666], [8.846, 6.849, 5.707], [9.747, 1.594, 14.122], [6.84, 9.53, 20.368], [8.65, 8.45, 7.858], [5.913, 5.393, 8.966], [3.446, 0.493, 9.538], [9.953, 0.63, 10.679], [0.878, 1.386, 10.998], [6.005, 3.539, 13.025], [5.48, 5.471, 10.725], [8.416, 3.532, 16.164], [4.029, 4.755, 10.847], [7.038, 2.917, 6.219], [7.912, 9.502, 10.092], [1.665, 5.462, 7.323], [5.278, 2.157, 12.578], [0.539, 5.907, 24.545], [9.315, 4.088, 18.94], [2.764, 4.131, 20.392], [8.179, 7.649, 22.536], [5.459, 0.653, 22.731], [1.251, 7.662, 18.895], [8.224, 2.397, 24.491], [4.034, 9.33, 20.849], [0.534, 2.408, 24.55], [5.913, 9.587, 18.503], [2.729, 7.694, 20.381], [0.134, 6.022, 19.272], [5.294, 5.965, 19.135], [0.532, 9.41, 24.551], [6.931, 4.148, 24.118], [7.847, 7.699, 20.435], [1.635, 0.474, 18.636], [10.491, 9.772, 16.979], [2.068, 0.558, 14.911], [6.767, 5.888, 20.686], [8.179, 4.146, 22.533], [8.224, 9.394, 24.497], [5.458, 4.153, 22.728], [1.681, 7.659, 24.122], [0.209, 0.655, 22.734], [2.903, 0.511, 20.369], [2.929, 7.664, 22.535], [4.11, 2.299, 20.814], [7.53, 6.384, 16.357], [8.179, 0.645, 22.538], [5.458, 7.656, 22.73], [1.63, 2.384, 20.429], [5.37, 2.308, 19.045], [0.207, 7.658, 22.735], [4.343, 2.404, 23.017], [6.93, 7.649, 24.121], [6.783, 2.553, 20.514], [4.234, 4.108, 19.004], [1.679, 0.658, 24.125], [8.228, 5.893, 24.491], [9.594, 2.402, 23.02], [9.347, 2.469, 20.882], [5.782, 2.401, 24.545], [2.975, 9.41, 24.496], [3.841, 7.399, 18.639], [1.376, 4.286, 18.612], [7.939, 4.215, 20.488], [0.05, 9.341, 19.196], [0.155, 2.396, 19.108], [7.513, 9.455, 17.131], [6.48, 7.602, 18.876], [8.021, 0.752, 20.392], [2.93, 4.156, 22.532], [2.98, 5.908, 24.486], [2.977, 2.411, 24.494], [9.596, 5.902, 23.019], [5.3, 8.525, 16.673], [1.616, 5.846, 20.646], [4.104, 5.966, 20.838], [9.592, 9.405, 23.023], [6.928, 0.648, 24.122], [9.544, 0.701, 19.063], [5.786, 5.902, 24.542], [4.347, 5.905, 23.014], [9.343, 5.883, 20.879], [0.208, 4.153, 22.734], [4.347, 0.542, 18.831], [1.52, 9.444, 20.625], [1.684, 4.156, 24.12], [4.342, 9.405, 23.021], [5.781, 9.401, 24.549], [2.93, 0.662, 22.539], [4.629, 4.081, 16.014], [5.509, 9.889, 12.284], [9.25, 4.093, 12.544], [1.276, 4.519, 16.525], [5.035, 4.26, 14.152], [9.187, 3.213, 14.227], [5.263, 6.934, 11.599], [9.256, 7.639, 18.991], [6.248, 8.281, 14.178], [1.303, 0.416, 16.683], [0.586, 2.218, 17.041], [2.612, 9.17, 16.675], [2.869, 3.495, 16.127], [3.125, 9.279, 13.052], [3.912, 7.446, 14.625], [4.788, 8.263, 13.005], [10.124, 5.634, 17.212], [0.272, 4.223, 15.011], [8.33, 4.913, 17.267], [4.854, 5.7, 16.892], [6.894, 4.562, 18.543], [2.166, 6.121, 16.385], [9.3, 9.402, 20.877], [3.558, 7.651, 16.487], [5.456, 2.776, 16.954], [6.843, 0.906, 18.676], [8.827, 8.409, 14.835], [7.236, 8.197, 15.849]]}, "structure_after_r2SCAN": {"cell_angstrom": [10.5, 10.5, 30.0], "elements": "O O Si O O Si O O O O Si Si O Si O O Si Si Si O Si O O O Si Si O O O O Si Si O O O O Si O O O O O Si O Si Si O Si O O O O Si O O O O O O O O Si O Si Si Si O O Si O O O O O Hf O O O O O O Hf Hf Hf Hf O Hf Hf O O O O O O O Hf O Hf O O O O O O Hf O Hf Hf O O Hf O Hf O O O O O Hf Hf Hf O O Hf O O O Hf O O O Hf Hf O O Hf O O O O Hf Hf O O Nb O O Nb O Nb O O O Nb O O O O O Nb O O Nb O O O O Nb O O O Nb", "tags": "1001110011011110011100101001010001101000000101000011000101100111111101012112212121111221111122222121122112221122212211111111222211122122121122221111111111111111111111111111", "positions_angstrom": [[0.518, 2.931, 11.134], [4.109, 6.675, 7.578], [1.584, 4.051, 8.101], [8.893, 9.669, 12.452], [6.465, 4.436, 11.596], [2.666, 5.452, 10.583], [2.352, 7.379, 5.825], [8.678, 5.124, 7.718], [2.028, 1.286, 9.713], [8.819, 3.496, 9.826], [1.629, 8.667, 6.545], [9.838, 4.05, 10.969], [0.741, 9.22, 13.658], [2.168, 8.238, 9.662], [7.376, 1.109, 11.314], [1.655, 8.47, 8.171], [7.398, 9.168, 8.634], [2.011, 10.154, 13.315], [8.584, 10.523, 11.127], [7.451, 2.957, 13.677], [3.836, 0.393, 6.403], [2.869, 3.189, 7.633], [9.955, 7.208, 12.645], [0.127, 3.354, 7.937], [0.391, 6.705, 11.447], [7.943, 5.652, 6.354], [7.91, 9.407, 5.534], [0.864, 8.048, 10.63], [6.96, 10.434, 7.714], [3.002, 6.87, 9.865], [5.672, 6.67, 7.998], [6.789, 10.482, 6.093], [5.194, 10.15, 5.853], [3.16, 9.467, 9.985], [1.651, 0.707, 12.151], [5.534, 3.272, 6.759], [9.772, 8.665, 13.349], [0.074, 8.82, 6.057], [6.182, 8.06, 8.693], [6.534, 6.389, 6.666], [7.602, 4.289, 5.482], [2.514, 9.981, 6.151], [3.943, 3.288, 6.404], [4.746, 1.01, 10.349], [9.007, 8.393, 6.26], [5.768, 0.895, 11.592], [3.984, 0.674, 8.008], [2.973, 6.073, 6.572], [8.116, 2.613, 7.385], [3.692, 1.853, 5.649], [1.753, 5.876, 11.872], [1.869, 4.444, 9.634], [9.042, 3.619, 8.232], [3.614, 4.779, 5.749], [7.008, 1.477, 5.449], [10.118, 5.607, 10.526], [8.846, 6.849, 5.707], [9.931, 1.532, 13.784], [7.106, 9.472, 20.106], [8.65, 8.45, 7.858], [5.913, 5.393, 8.966], [3.456, 0.503, 9.522], [9.98, 0.637, 10.56], [0.9, 1.381, 10.899], [6.156, 3.476, 12.901], [5.543, 5.426, 10.677], [8.616, 3.434, 15.937], [4.075, 4.761, 10.894], [7.038, 2.917, 6.219], [7.922, 9.483, 10.087], [1.665, 5.462, 7.323], [5.318, 2.139, 12.527], [0.809, 5.846, 24.252], [9.555, 4.012, 18.659], [3.012, 4.078, 20.106], [8.449, 7.587, 22.243], [5.728, 0.592, 22.438], [1.492, 7.605, 18.621], [8.493, 2.336, 24.197], [4.301, 9.276, 20.543], [0.803, 2.346, 24.257], [6.114, 9.539, 18.284], [2.963, 7.644, 20.112], [0.389, 5.961, 18.988], [5.548, 5.91, 18.876], [0.802, 9.349, 24.258], [7.201, 4.087, 23.825], [8.1, 7.637, 20.153], [1.881, 0.444, 18.358], [10.692, 9.744, 16.717], [2.296, 0.514, 14.678], [7.022, 5.83, 20.425], [8.449, 4.085, 22.239], [8.493, 9.332, 24.203], [5.728, 4.092, 22.435], [1.951, 7.597, 23.829], [0.478, 0.594, 22.441], [3.151, 0.467, 20.082], [3.199, 7.603, 22.242], [4.372, 2.256, 20.531], [7.737, 6.298, 16.111], [8.449, 0.584, 22.245], [5.728, 7.595, 22.437], [1.891, 2.321, 20.165], [5.63, 2.261, 18.783], [0.476, 7.597, 22.442], [4.613, 2.342, 22.724], [7.199, 7.587, 23.828], [7.046, 2.502, 20.253], [4.463, 4.05, 18.697], [1.949, 0.597, 23.832], [8.498, 5.831, 24.198], [9.864, 2.341, 22.726], [9.615, 2.411, 20.597], [6.052, 2.34, 24.252], [3.244, 9.348, 24.202], [4.074, 7.349, 18.398], [1.611, 4.212, 18.361], [8.193, 4.16, 20.213], [0.285, 9.277, 18.896], [0.406, 2.341, 18.852], [7.708, 9.397, 16.95], [6.705, 7.546, 18.626], [8.27, 0.698, 20.108], [3.2, 4.095, 22.239], [3.25, 5.847, 24.193], [3.247, 2.35, 24.2], [9.866, 5.841, 22.726], [5.467, 8.504, 16.464], [1.863, 5.79, 20.368], [4.353, 5.893, 20.558], [9.862, 9.344, 22.729], [7.198, 0.587, 23.829], [9.787, 0.646, 18.782], [6.056, 5.84, 24.249], [4.616, 5.844, 22.72], [9.604, 5.818, 20.587], [0.478, 4.092, 22.441], [4.569, 0.52, 18.54], [1.773, 9.401, 20.326], [1.954, 4.094, 23.827], [4.612, 9.344, 22.727], [6.051, 9.34, 24.255], [3.199, 0.601, 22.245], [4.846, 4.051, 15.86], [5.624, 9.892, 12.184], [9.32, 4.216, 12.474], [1.492, 4.391, 16.261], [5.282, 4.286, 14.035], [9.338, 3.123, 14.035], [5.417, 6.899, 11.495], [9.493, 7.567, 18.697], [6.43, 8.243, 14.001], [1.524, 0.366, 16.428], [0.806, 2.192, 16.775], [2.767, 9.078, 16.436], [3.103, 3.393, 15.886], [3.238, 9.191, 12.871], [4.103, 7.371, 14.437], [4.948, 8.235, 12.856], [10.356, 5.554, 16.937], [0.492, 4.107, 14.76], [8.562, 4.85, 17.005], [5.1, 5.698, 16.688], [7.136, 4.506, 18.291], [2.418, 5.998, 16.168], [9.562, 9.334, 20.581], [3.738, 7.57, 16.291], [5.738, 2.728, 16.701], [7.07, 0.85, 18.428], [8.979, 8.417, 14.73], [7.382, 8.137, 15.684]]}, "run_times": ["melt and quench of 2 cells with the learned potential PET-MAD, 64 runs (172 atoms): 2,460 to 5,323 s each on 4 vCPUs (AMD EPYC, Intel Xeon).", "r²SCAN relaxation, 128 runs (172 atoms): 103 to 619 s each on 16 vCPUs (AMD EPYC, Intel Xeon).", "HSE06 single point, 4 runs (172 atoms): 422 to 573 s each on 16 vCPUs (AMD EPYC)."]}